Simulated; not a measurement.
{"formula": "BaMg12", "space_group": "I4/mmm", "property": "surface energy and work function", "of": {"face": "(1 1 0)", "termination": "half a plane of BaMg2, with 2 Mg at 1.66 Å beneath it as cut"}, "method": {"name": "r²SCAN on a slab", "program": "dft", "known_error": "In our r²SCAN tests, work functions were 0.2 eV too low on average and up to 0.7 (37 faces of 16 crystals), and five elements' mean surface energies within 21% of measurement; compounds' are untested."}, "notes": ["The surface stress is rough: in our test on one face of a metal, it went from 0.8 to 1.9 N/m with the mesh and the thickness.", "The cut leaves half of one plane on each side, and a face that ends in a whole plane can have very different values.", "The cut breaks 22.5 Ba–Mg (3.77 to 4.02 Å) and 22.5 Mg–Mg (3.05 to 3.33 Å) bonds per nm², for the two new faces together.", "The slab is bare and stoichiometric. A learned potential (PET-OMat) chose its cut and starting positions, from which r²SCAN relaxed it. A reconstruction may have been missed, and no other thickness was tried."], "structure": {"cell": {"a": 10.571, "c": 5.941}, "sites": [["Ba", "2a", 0, 0, 0], ["Mg", "8f", 0.25, 0.25, 0.25], ["Mg", "8i", 0.3567, 0, 0], ["Mg", "8j", 0.2773, 0.5, 0]], "relaxed_in": "r²SCAN", "starting_structure": "a calculated one from the Open Quantum Materials Database", "slab": {"atoms": 52, "thickness_A": 14.9, "surface_cell": {"a": 5.94, "b": 14.95, "gamma": 90.0}}}, "values": {"surface_energy_J_per_m2": 0.81, "work_function_eV": 2.93, "tensile_surface_stress_averaged_over_directions_N_per_m": 0.5, "outer_atoms_move_out_from_slab_middle_A": {"Ba": -0.03, "Mg": -0.08}}, "ground_state": {"method": "r²SCAN", "program": "dft", "energy_above_hull_meV_per_atom": 10, "magnetic_order": "none"}, "notes_on_the_results": {"notes": ["Another cut of this face gives 0.74 J/m², as the mean of its two sides."]}, "run_times": {"this_property": ["The learned potential PET-OMat, first guess at the structure, which DFT may not use (13 atoms): 10 s on 4 vCPUs (AMD EPYC).", "The learned potential PET-OMat, screening and relaxations of candidate slabs, 3 runs (at most 112 atoms): from 50 s (1 face) to 3.0 min (12 faces) on 16 vCPUs, summing to 5.4 min.", "r²SCAN relaxation in a fixed cell, 6 runs (cell with vacuum): from 24 s (26 atoms, 28 k-points, 4 steps) to 2.2 min (52 atoms, 14 k-points, 4 steps) on 16 vCPUs, summing to 7.1 min.", "r²SCAN single point, 11 runs: from 21 s (13 atoms, 637 k-points) to 1.9 min (52 atoms, 40 k-points, cell with vacuum) on 16 vCPUs, summing to 8.7 min.", "Together these used 5.7 vCPU-hours.", "These runs were for 6 cuts of its faces together."]}}